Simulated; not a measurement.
{"formula": "Cs2MnSn3O8", "space_group": "R3m", "property": "effective masses", "method": {"name": "r²SCAN+U without spin–orbit coupling or phonons, as the bare bands' conductivity masses, averaged over each edge's carriers at 300 K", "program": "The DFT code and BoltzTraP2 26.3.1", "known_error": "We have no test on magnets, whose masses depend strongly on the functional and the U."}, "notes": ["A carrier's mass is the harmonic mean over directions.", "The distance to the next band is the least at one k-point, among the states within 0.1 eV of the edge.", "The masses are averaged over magnetic domains.", "The moments are held in their order, which a real crystal may have lost at 300 K. Another order, even of nearly the same energy, can halve or double a heavy mass.", "Values are capped at 50 mₑ. A heavier mass is only rough, and the interpolation's noise can make it far too light.", "These masses can depend strongly on the U, and with the same U two codes differed by a quarter in one of our tests. Real carriers in such a crystal may hop as small polarons, which are left out.", "The remaining notes are on the crystal's structure and ground state.", "In our tests on oxides of divalent Mn or Ni, the gap in r²SCAN with a U was mostly too narrow, by up to 1.8 eV.", "r²SCAN+U can choose the wrong magnetic order, or give one to a crystal that really has none."], "caution": "Some of these results are doubtful; see the notes after them.", "structure": {"cell": {"a": 6.395, "c": 21.647}, "sites": [["Cs", "3a", 0, 0, 0], ["Cs", "3a", 0, 0, 0.353], ["Mn", "3a", 0, 0, 0.5148], ["Sn", "9b", 0.1662, 0.8338, 0.8348], ["O", "3a", 0, 0, 0.2184], ["O", "3a", 0, 0, 0.7841], ["O", "9b", 0.1597, 0.8403, 0.1217], ["O", "9b", 0.1783, 0.8217, 0.5512]], "relaxed_in": "r²SCAN+U (U = 1.7 eV on Mn)", "starting_structure": "a guess, made by putting other elements into another crystal's structure, and relaxing or resizing it with learned potentials"}, "values": {"electron_mass_mₑ": 0.4, "electron_masses_by_direction_mₑ": {"in the ab plane": 0.34, "along c": 0.56}, "electron_density_of_states_mass_mₑ": 0.4, "effective_density_of_conduction_states_at_300_K_per_cm3": 6.3e+18, "distance_to_the_next_conduction_band_of_its_spin_eV": 1.75, "hole_mass_mₑ": 2.9, "hole_masses_by_direction_mₑ": {"in the ab plane": 2.0, "along c": "over 50"}, "hole_density_of_states_mass_mₑ": 7.4, "effective_density_of_valence_states_at_300_K_per_cm3": 5.1e+20, "distance_to_the_next_valence_band_of_its_spin_eV": 0.11}, "ground_state": {"method": "r²SCAN+U", "program": "dft", "energy_above_hull_meV_per_atom": 0, "magnetic_order": "antiferromagnetic"}, "notes_on_the_results": {"notes": ["Holes: 1.96 mₑ in the ab plane and 2200 along c, with a harmonic mean of 2.93. Their density-of-states mass, with all bands and valleys, is 7.45 mₑ. At the edge's own wavevector, the next band of its spin lies 0.22 eV lower. Among the states within 0.1 eV of the edge, that vertical distance falls to about 0.11 eV.", "The gap of these bands, 1.25 eV, is well under HSE06's, 2.13, so their edges may be other states than the real ones, or have other shapes.", "The magnetic cell is twice as large as the crystal's primitive cell. That folds the bands, so the next band can be the same one, brought from another wavevector."]}, "run_times": {"this_property": ["r²SCAN+U single point with band energies, 7 runs (28 atoms, 100 k-points, spin-polarised): from 26 s (bands at 1 k-point) to 7.3 min (bands at 252 k-points) on 16 vCPUs, summing to 19 min.", "BoltzTraP2, band interpolation and Boltzmann transport (28 atoms, 6 bands, 572 irreducible k-points): 18 s on 4 vCPUs (AMD EPYC).", "Together these used 5.0 vCPU-hours."]}}